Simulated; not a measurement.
{"formula": "Sc5AsSe5", "space_group": "C2/m", "property": "Bader charges", "method": {"name": "r²SCAN, with Bader's analysis of the density", "program": "our DFT code", "known_error": "In our tests on over 100 crystals, our DFT code's and VASP's mean charges of an element differed by 0.01 e in the median, and by about 0.3 e at most, in perchlorates, where our DFT code's match a calculation with all the electrons."}, "notes": ["Sites are numbered by element in the order of the structure's list, and are given only where an element's atoms differ by 0.05 e or more.", "A Bader charge is not an oxidation state: in a salt it's usually smaller, and in an alloy it also counts how the atoms share the space.", "Our own script averages the atoms' charges, and gives any maximum of the density on a bond between two like atoms of a non-metal or metalloid to those atoms.", "Electrons between the atoms, as in an electride, count as an atom's unless the density has a maximum there."], "structure": {"cell": {"a": 12.175, "b": 5.445, "c": 7.668, "beta": 108.36}, "sites": [["Sc", "2a", 0, 0, 0], ["Sc", "4i", 0.3379, 0, 0.6681], ["Sc", "4i", 0.3402, 0, 0.1714], ["As", "2b", 0, 0.5, 0], ["Se", "2d", 0, 0.5, 0.5], ["Se", "4i", 0.1686, 0, 0.334], ["Se", "4i", 0.1694, 0, 0.8357]], "relaxed_in": "r²SCAN", "starting_structure": "a calculated one from the Alexandria database"}, "values": {"mean_charges_e": {"Sc": 1.7, "As": -1.81, "Se": -1.34}, "charges_of_unlike_sites_e": {"Se1": -1.28, "Se2": -1.35, "Se3": -1.35}, "mean_basin_volumes_Å3": {"Sc": 11.1, "As": 30.0, "Se": 31.2}}, "ground_state": {"method": "r²SCAN", "program": "our DFT code", "energy_above_hull_meV_per_atom": 0, "magnetic_order": "none"}, "run_times": {"this_property": ["Our DFT code, r²SCAN single point with Bader charges (11 atoms, 420 k-points): 14 s on 16 vCPUs (AMD EPYC)."]}}